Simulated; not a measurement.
{"formula": "Ca12As5N2", "space_group": "C2/m", "property": "orbital make-up of the electronic states", "method": {"name": "r²SCAN+rVV10, with Löwdin's projections of the states", "program": "our DFT code", "known_error": "In our tests on 61 crystals, our DFT code and VASP agreed within 0.05 eV on a centre and 1 point on a share nine times in ten, but another choice of orbitals often changes a share by 10 to 60% of itself, and typically moves a centre by 0.1 eV, or by 0.3 for an early metal's d and 0.7 for a metal's p."}, "notes": ["Our DFT code projects the states on free atoms' orbitals, made orthogonal by Löwdin's method, and our own script averages over energy, so counts and shares are approximate.", "A shell's centre is the mean energy of the middle 80% of its filled states, over all its element's atoms, and its marks are the means around their 10% and 90% points. Its count includes its share of the bonds, so a formally empty shell has one too.", "What a shell has below the lowest energy that is counted, as in the 2s bands of N, O and F, is left out, so its count can be short.", "Energies are from the Fermi level, and states are counted down to −12 eV, or −17 for As 4s. A shell may have gaps between its marks, so its centre is a mean and needn't be a level. Weight in a distant band can pull a mark far out, and the centre too.", "Densities of states are of both spins, and are converged to about 5%, except beside narrow peaks and in dips. Those at the Fermi level are averaged over about 0.1 eV, so beside a steep edge they take in its tail.", "The rest of the states lies in shells that aren't named, such as most elements' outer s, or in no orbital, as between the atoms. Most metals' empty p shells aren't projected on, so their neighbours' counts and shares take in part of that weight.", "The empty d shell of Ca is projected on for the shares, and not for the counts.", "The d shell of Ca is wide enough to take in part of the neighbours' states, so its weight at the Fermi level can be too high.", "The remaining notes are on the crystal's structure and ground state.", "r²SCAN+rVV10 can give a metal moments that are too large, or that the real one lacks, and can choose the wrong order."], "values": {"filled_shells": {"As 4s": {"electrons_per_atom": 1.8, "centre_eV": -10.79, "lower_mark_eV": -11.0, "upper_mark_eV": -10.2}, "As 4p": {"electrons_per_atom": 5.0, "centre_eV": -2.67, "lower_mark_eV": -3.6, "upper_mark_eV": -2.2}, "N 2p": {"electrons_per_atom": 4.9, "centre_eV": -2.67, "lower_mark_eV": -3.5, "upper_mark_eV": -2.2}}, "states_at_the_fermi_level_per_eV_per_atom": 0.31, "mean_states_per_eV_per_atom_in_ranges_from_the_fermi_level": {"−1.5 to 0 eV": 0.11, "−0.3 to 0 eV": 0.32, "0 to 0.3 eV": 0.27, "0 to 1.5 eV": 0.58}, "shares_at_the_fermi_level_percent": {"Ca 3d": 60, "As 4p": 8, "N 2p": 2, "As 4s": 2, "the rest": 28}, "states_at_the_fermi_level_per_eV_per_atom_of_its_element": {"Ca 3d": 0.29, "As 4s": 0.018, "As 4p": 0.09, "N 2p": 0.06}}, "structure": {"cell": {"a": 16.049, "b": 7.351, "c": 9.103, "beta": 106.48}, "sites": [["Ca", "4i", 0.0033, 0, 0.3265], ["Ca", "4i", 0.4987, 0, 0.3191], ["Ca", "8j", 0.1511, 0.2488, 0.0736], ["Ca", "8j", 0.1602, 0.2552, 0.581], ["As", "2a", 0, 0, 0], ["As", "4i", 0.3088, 0, 0.1515], ["As", "4i", 0.3146, 0, 0.6625], ["N", "4h", 0, 0.2481, 0.5]], "relaxed_in": "r²SCAN+rVV10", "starting_structure": "a calculated one from the Alexandria database"}, "ground_state": {"method": "r²SCAN+rVV10", "program": "our DFT code", "energy_above_hull_meV_per_atom": 102, "magnetic_order": "ferromagnetic", "kind_of_order_is_decided_in_this_method": false}, "notes_on_the_results": {"notes": ["Within 1.5 eV of the Fermi level the density of states, per eV and atom and averaged over about 0.1 eV, is highest (0.93) at +1.25 eV. Unaveraged, it is under 0.002, as in a gap or a very light band, from about −2.03 to −1.23 eV."]}, "run_times": {"this_property": ["Our DFT code, r²SCAN+rVV10 single point with density of states, 2 runs (19 atoms, 144 k-points, 800-point k-mesh for the density of states, spin-polarised): 5.9 to 12 min each on 16 vCPUs (Intel Xeon).", "Of these, the runs added for the analysis of the shells (methods run: r²SCAN+rVV10) used 3.1 vCPU-hours.", "Of these, the runs added for the analysis of the Fermi level (methods run: r²SCAN+rVV10) used 95 vCPU-minutes.", "A calculation may also rest on runs that weren't added for it."]}}